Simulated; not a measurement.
{"material": "amorphous Ga₂O₃", "defect": "interstitial Mg", "method": "These results are calculated by density functional theory, in the hybrid HSE06 unless a key names another functional. The film is modelled by 6 periodic cells, with no surface, which were chosen from 8 for a low energy and a wide gap. First the learned potential PET-MAD-S 1.6 quenched them from the melt at about 50 K/ps, with springs to keep hot anions from pairing. r²SCAN then aged each by keeping whichever of over 100 local disturbances lowered it, and r²SCAN+rVV10 relaxed it to zero stress. Plain r²SCAN then relaxed its atoms once more. Each site is a random hollow of a cell. The film only relaxes about the defect, and isn't melted or annealed with it, so an impurity that was there during growth may be bonded otherwise. The search can move the defect by a bond or more, and to another place at each charge. Our plane-wave PAW DFT code relaxed each charge at fixed volume and spin, first in r²SCAN (500 eV) from distorted starts and from the neighbouring charges' structures, and then in HSE06 (450 eV) from the best of those, at the k-point (¼, ¼, ¼), with Γ too for the band edges. Spin–orbit coupling and zero-point motion are left out. Charged cells have Kumagai and Oba's correction, and vertical levels that of Gake et al., both in our own code, with the film's dielectric constants from perturbation theory in r²SCAN, at Γ in one to three of its cells.", "known_error": "In our tests, mostly on vacancies, H and main-group guests in oxides and nitrides, a site's thermodynamic level in HSE06 moved by 0.05 eV in VASP at the same structures (root mean square), by 0.2 in a cell four times as large, and by 0.2 with 60% more starts, which moved a mean of six sites by 0.1. Most hardly moved, and a few by 1 eV or more. Those starts moved HSE06's vertical levels by 0.4 eV, and formation energies in both HSE06 and r²SCAN by 0.2, apart from two sites in Si₃N₄. Where we compared them, HSE06's gaps of such cells lay from about 1.5 eV under measured ones (SiO₂ and AlN) to about 1 over (Nb₂O₅), so whether a level near an edge is in a real film's gap isn't settled.", "check_against_measurements": "In HSE06, eleven vertical levels in amorphous oxides were 0.9 eV from measured absorption, photoemission and detrapping energies (root mean square), which misses our bar of 0.6, though an absorption also has the attraction that these leave out. The error in a change was 1.2 eV, against 2.1 for predicting none. HSE06's thermodynamic levels in two silicate glasses failed against redox potentials in melts: under 80% of pairs were in order, and changes were worse than predicting none. A melt compensates each charge and these cells don't, and the errors follow the defect's charge, by about 1 eV for each unit.", "definitions": "A level is the Fermi level at which two relaxed charges are equal in energy, whatever barrier lies between them. A vertical level keeps the atoms of its first charge, and has no attraction between electron and hole. Each method's edges are its own highest filled and lowest empty levels of the same cell with nothing added. They can be tail states, and they and the film's own traps can lie on the miscoordinated atoms that a fast quench leaves. U is the level at which a charge gains an electron less that at which it loses one. It is given only at sites where every carrier is on or beside the defect, and the spin on the Mg changes in both steps with no bond between anions made or broken, so its mean needn't be the difference of the mean levels. A carrier counts as spread if under about half of it lies in a sphere of 15 atoms' volume. So small a cell can't hold a shallow, hydrogen-like state. A state with no unpaired electron is spin-restricted. Each method has its own state of each charge, which is the lowest that it found, except that one with a spread carrier has to be 0.7 eV lower to count, and one with a carrier trapped elsewhere 0.5 eV. Charges that weren't tried can be lower, as the film itself can trap further carriers. A bond is any contact within 0.45 Å of the covalent radii's sum that no third atom bridges at over 80°. Formation energies have the Fermi level at the method's own valence edge, and exchange atoms with hcp Mg. They leave out what the glass itself gained, where undoing the defect shows a gain. If the Mg held all the change, its formal valence would be the charge. An atom's spin or share is that in its Voronoi cell.", "charges_tried": ["+2", "+1", "0"], "site": "2 of 6", "place_angstrom": [1.6, 1.06, 7.79], "the_host_cells_atoms_by_number_of_bonds_in_r2scan": {"Ga": {"4": 19, "5": 19, "6": 4}, "O": {"2": 2, "3": 53, "4": 8}}, "structure_before_relaxing_made_from_the_r2scan_host": {"lattice_angstrom": [[10.772, 0.074, 0.26], [0.074, 10.744, 0.221], [0.26, 0.223, 10.659]], "positions_angstrom": {"Ga1": [8.66, 9.15, 8.93], "Ga2": [5.09, 0.14, 0.2], "Ga3": [2.61, 4.61, 4.23], "Ga4": [6.27, 3.37, 10.54], "Ga5": [1.39, 2.46, 10.1], "Ga6": [2.58, 6.67, 6.36], "Ga7": [7.23, 2.0, 4.93], "Ga8": [5.84, 1.56, 8.2], "Ga9": [10.03, 5.46, 1.34], "Ga10": [8.7, 2.37, 1.81], "Ga11": [0.92, 3.1, 2.36], "Ga12": [4.63, 1.23, 5.63], "Ga13": [4.9, 5.85, 9.79], "Ga14": [5.24, 5.26, 2.27], "Ga15": [0.95, 8.96, 5.02], "Ga16": [7.4, 4.46, 7.57], "Ga17": [3.65, 9.39, 5.98], "Ga18": [5.76, 6.94, 7.0], "Ga19": [5.61, 9.08, 8.8], "Ga20": [10.11, 10.98, 7.26], "Ga21": [9.74, 5.95, 9.29], "Ga22": [10.93, 10.79, 10.36], "Ga23": [0.41, 8.39, 1.91], "Ga24": [4.31, 2.28, 2.69], "Ga25": [1.49, 1.57, 4.85], "Ga26": [3.27, 7.55, 3.47], "Ga27": [2.95, 7.79, 0.25], "Ga28": [2.09, 5.26, 9.38], "Ga29": [6.81, 7.63, 3.38], "Ga30": [5.12, 10.07, 3.13], "Ga31": [4.14, 4.08, 7.22], "Ga32": [7.16, 9.95, 5.97], "Ga33": [2.99, 10.2, 9.19], "Ga34": [10.86, 6.23, 4.3], "Ga35": [8.72, 1.88, 9.46], "Ga36": [8.7, 7.21, 5.88], "Ga37": [10.79, 3.38, 7.6], "Ga38": [7.86, 4.56, 4.27], "Ga39": [0.92, 8.17, 8.23], "Ga40": [8.25, 9.91, 1.34], "Ga41": [9.87, 0.3, 3.76], "Ga42": [7.17, 7.0, 0.48], "O43": [4.91, 7.31, 8.68], "O44": [9.12, 5.75, 4.71], "O45": [6.49, 4.9, 9.56], "O46": [9.9, 7.72, 8.8], "O47": [0.0, 9.32, 3.41], "O48": [5.4, 2.18, 4.23], "O49": [10.19, 9.26, 0.9], "O50": [7.25, 8.33, 9.73], "O51": [1.88, 8.6, 6.65], "O52": [7.67, 6.41, 7.15], "O53": [7.63, 8.35, 4.84], "O54": [10.49, 6.78, 2.52], "O55": [9.76, 1.83, 7.86], "O56": [1.87, 6.68, 4.57], "O57": [4.22, 7.48, 5.95], "O58": [7.63, 2.39, 0.34], "O59": [6.4, 0.94, 6.41], "O60": [3.78, 5.7, 3.22], "O61": [2.92, 0.62, 5.48], "O62": [0.81, 2.96, 5.79], "O63": [2.79, 2.83, 3.59], "O64": [4.08, 10.0, 7.77], "O65": [4.41, 2.29, 7.21], "O66": [3.24, 6.23, 10.67], "O67": [2.99, 4.82, 6.01], "O68": [8.68, 9.83, 7.24], "O69": [0.93, 4.59, 3.46], "O70": [6.25, 10.74, 9.34], "O71": [5.49, 6.38, 0.83], "O72": [2.75, 9.14, 4.31], "O73": [7.65, 3.6, 5.84], "O74": [6.44, 10.37, 1.71], "O75": [6.34, 8.75, 7.12], "O76": [7.81, 8.09, 1.88], "O77": [0.24, 10.02, 8.37], "O78": [5.3, 10.18, 4.97], "O79": [8.8, 10.69, 10.13], "O80": [8.27, 0.46, 4.75], "O81": [1.9, 0.68, 9.81], "O82": [10.39, 1.86, 10.51], "O83": [0.31, 10.75, 5.48], "O84": [5.05, 8.21, 3.03], "O85": [5.1, 2.04, 10.06], "O86": [1.62, 6.39, 7.92], "O87": [5.66, 5.04, 6.9], "O88": [9.98, 3.72, 1.88], "O89": [4.32, 9.54, 10.5], "O90": [10.46, 7.62, 5.7], "O91": [0.43, 1.56, 3.26], "O92": [6.69, 5.75, 3.37], "O93": [9.4, 4.57, 8.15], "O94": [3.77, 4.57, 8.93], "O95": [4.09, 0.6, 1.95], "O96": [7.28, 2.7, 8.48], "O97": [0.46, 5.71, 10.17], "O98": [2.0, 8.68, 9.66], "O99": [8.96, 0.56, 2.13], "O100": [8.76, 5.98, 10.94], "O101": [7.85, 2.97, 3.35], "O102": [5.19, 3.55, 1.62], "O103": [2.24, 8.05, 1.91], "O104": [1.3, 3.58, 8.66], "O105": [1.89, 3.05, 0.83], "Mg106": [1.6, 1.06, 7.79]}}, "gap_in_hse06_ev": 3.72, "gap_in_r2scan_ev": 2.51, "levels": [{"charges": "+2/+1", "above_valence_edge_in_hse06_ev": 3.96, "below_conduction_edge_in_hse06_ev": -0.24, "notes_on_hse06": ["Here it lies above the conduction edge, so charge +1 is at best metastable.", "Here a carrier lies mainly on the film's atoms beyond the defect's first neighbours at charge +1, in a trap that the film has anyway or that the defect made."]}, {"charges": "+1/0", "above_valence_edge_in_hse06_ev": 3.42, "below_conduction_edge_in_hse06_ev": 0.3, "notes_on_hse06": ["Here a carrier lies mainly on the film's atoms beyond the defect's first neighbours at charge +1 and 0, in a trap that the film has anyway or that the defect made."]}, {"charges": "+2/0", "above_valence_edge_in_hse06_ev": 3.69, "below_conduction_edge_in_hse06_ev": 0.03, "above_valence_edge_in_r2scan_ev": 2.76, "notes_on_hse06": ["Here a carrier lies mainly on the film's atoms beyond the defect's first neighbours at charge 0, in a trap that the film has anyway or that the defect made."]}], "states_in_hse06": [{"charge": "+2", "unpaired_electrons": 0, "lowest_of_the_charges_tried_at_fermi_levels": "below 3.69 eV", "formation_energy_in_r2scan_ev": -6.63, "correction_included_in_hse06_ev": 0.9, "bonds_of_the_added_Mg": "O at 1.99, O at 2.00, O at 2.00, O at 2.15, O at 2.25 Å", "unpaired_electrons_tried_in_either_method": [0], "starts": {"HSE06": 2, "r²SCAN": 7}, "largest_force_ev_per_angstrom": 0.022, "relaxed_positions_of_atoms_that_moved_over_0.15_angstrom": {"Ga22": [10.76, 10.68, 10.31], "Ga31": [4.26, 4.2, 7.17], "O61": [2.89, 0.73, 5.7], "O62": [1.06, 2.63, 6.15], "O69": [0.88, 4.48, 3.65], "O81": [2.22, 1.01, 9.18], "O82": [10.51, 1.72, 10.49], "Mg106": [2.43, 1.93, 7.42]}}, {"charge": "+1", "unpaired_electrons": 1, "carriers": "some trapped elsewhere in the film", "correction_included_in_hse06_ev": 0.36, "bonds_of_the_added_Mg": "O at 1.93, O at 1.97, O at 2.00, O at 2.22, O at 2.27 Å", "atoms_with_most_spin": [{"atom": "Ga37", "spin": 0.54, "from_the_added_atom_angstrom": 2.9, "bonds": "O at 1.85, O at 1.98, O at 2.00, O at 2.20 Å"}, {"atom": "O93", "spin": 0.1, "from_the_added_atom_angstrom": 4.8, "bonds": "Ga at 1.83, Ga at 2.00, Ga at 2.07, Ga at 2.20 Å"}], "other_minima": [{"uncorrected_energy_over_this_in_hse06_ev": -0.15, "unpaired_electrons": 1, "carriers": "some spread over the cell"}], "unpaired_electrons_tried_in_either_method": [1], "starts": {"HSE06": 3, "r²SCAN": 13}, "largest_force_ev_per_angstrom": 0.016, "relaxed_positions_of_atoms_that_moved_over_0.15_angstrom": {"Ga22": [10.6, 10.77, 10.29], "Ga25": [1.58, 1.41, 4.68], "Ga35": [8.94, 2.6, 9.27], "Ga37": [10.85, 3.63, 7.28], "O54": [10.63, 6.72, 2.52], "O55": [9.81, 2.01, 7.7], "O58": [7.76, 2.59, 0.25], "O61": [2.97, 0.62, 5.66], "O62": [1.29, 2.56, 6.04], "O69": [0.9, 4.45, 3.64], "O79": [8.74, 10.49, 10.17], "O81": [2.26, 1.04, 9.18], "O93": [9.22, 4.43, 8.52], "O104": [1.39, 3.54, 8.53], "Mg106": [2.47, 1.88, 7.42]}}, {"charge": "0", "unpaired_electrons": 0, "carriers": "some trapped elsewhere in the film", "lowest_of_the_charges_tried_at_fermi_levels": "above 3.69 eV", "formation_energy_in_r2scan_ev": -1.1, "bonds_of_the_added_Mg": "O at 1.90, O at 1.98, O at 2.03, O at 2.05 Å", "trapped_pairs": [{"what": "a pair of electrons", "mainly_on": [{"atom": "Ga37", "share": 0.5, "from_the_added_atom_angstrom": 3.2, "bonds": "O at 1.89, O at 2.24 Å"}]}], "other_minima": [{"uncorrected_energy_over_this_in_hse06_ev": 0.92, "unpaired_electrons": 2, "carriers": "some away from the defect"}], "unpaired_electrons_tried_in_either_method": [0, 2], "starts": {"HSE06": 3, "r²SCAN": 20}, "largest_force_ev_per_angstrom": 0.017, "relaxed_positions_of_atoms_that_moved_over_0.15_angstrom": {"Ga22": [10.61, 10.78, 10.29], "Ga25": [1.58, 1.36, 4.72], "Ga31": [4.27, 4.17, 7.18], "Ga35": [8.98, 2.65, 9.2], "Ga37": [10.67, 3.83, 6.7], "O44": [9.01, 5.9, 4.49], "O54": [10.68, 6.7, 2.56], "O55": [9.73, 2.02, 7.63], "O58": [7.77, 2.57, 0.22], "O61": [2.99, 0.55, 5.6], "O62": [1.27, 2.51, 6.05], "O69": [0.9, 4.43, 3.63], "O79": [8.75, 10.46, 10.17], "O81": [2.21, 1.01, 9.21], "O87": [5.73, 5.12, 6.8], "O93": [9.1, 4.48, 8.59], "O96": [7.17, 2.82, 8.43], "O100": [8.79, 6.05, 11.08], "O104": [1.48, 3.55, 8.66], "O105": [1.94, 2.86, 0.93], "Mg106": [2.35, 2.08, 7.56]}}]}